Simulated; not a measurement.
{"formula": "Cs4Rb3NaF8", "space_group": "R-3m", "property": "effective masses", "method": {"name": "r²SCAN without spin–orbit coupling or phonons, as the bare bands' conductivity masses, averaged over each edge's carriers at 300 K", "program": "The DFT code and BoltzTraP2 26.3.1", "known_error": "We have no test on bands as narrow as its holes', whose masses depend strongly on the functional, and whose real carriers often hop as small polarons, while in our tests the electrons' masses of 12 semiconductors were 8% off HSE06's."}, "notes": ["A carrier's mass is the harmonic mean over directions.", "The distance to the next band is the least at one k-point, among the states within 0.1 eV of the edge.", "The calculated cell is nearly 4 copies of a smaller one. That folds the bands, so the next band can be the same one, brought from another wavevector.", "The remaining notes are on the crystal's structure and ground state.", "The gap of a halide in r²SCAN is typically 25 to 35% too narrow, by our tests."], "values": {"electron_mass_mₑ": 0.46, "electron_masses_by_direction_mₑ": {"in the ab plane": 0.44, "along c": 0.51}, "electron_density_of_states_mass_mₑ": 0.46, "effective_density_of_conduction_states_at_300_K_per_cm3": 7.7e+18, "distance_to_the_next_conduction_band_eV": 0.19, "hole_mass_mₑ": 4.1, "hole_masses_by_direction_mₑ": {"in the ab plane": 4.1, "along c": 4.1}, "hole_density_of_states_mass_mₑ": 13, "effective_density_of_valence_states_at_300_K_per_cm3": 1.2e+21, "distance_to_the_next_valence_band_eV": 0.0}, "structure": {"cell": {"a": 8.076, "c": 19.918}, "sites": [["Cs", "3a", 0, 0, 0], ["Cs", "9e", 0.5, 0, 0], ["Rb", "9d", 0.5, 0, 0.5], ["Na", "3b", 0, 0, 0.5], ["F", "6c", 0, 0, 0.2437], ["F", "18h", 0.1571, 0.8429, 0.5733]], "relaxed_in": "r²SCAN", "starting_structure": "a calculated one from the Alexandria database"}, "ground_state": {"method": "r²SCAN", "program": "dft", "energy_above_hull_meV_per_atom": 54, "magnetic_order": "none"}, "notes_on_the_results": {"notes": ["Two bands meet at the valence top, to within 5 meV."]}, "run_times": {"this_property": ["r²SCAN single point with band energies, 2 runs (16 atoms, 3×3×3 k-mesh): 13 s (bands at 22 k-points) and 25 s (bands at 19 k-points) on 4 vCPUs (Intel Xeon).", "r²SCAN single point with band energies, 4 runs (16 atoms, 3×3×3 k-mesh): from 10 s (bands at 320 k-points) to 27 s (bands at 262 k-points) on 16 vCPUs, summing to 72 s.", "BoltzTraP2, band interpolation and Boltzmann transport (16 atoms, 21 bands, 400 irreducible k-points): 19 s on 4 vCPUs (Intel Xeon).", "Together these used 23 vCPU-minutes."]}}